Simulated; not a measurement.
{"formula": "NaNiO2", "space_group": "C2/m", "property": "infrared spectrum", "method": {"name": "r²SCAN+U (U = 2.4 eV on Ni), from the harmonic vibrations at Γ and the Born charges, with those charges from Berry phases, and with the electronic permittivity in HSE06", "program": "dft", "known_error": "In our tests of r²SCAN on 200 measured infrared and Raman lines of 41 crystals, half of the frequencies were within 1.6% and nine in ten within 7%, soft ones worst, but no intensity was compared with a measurement; none of those tests was on a magnet."}, "notes": ["In our tests HSE06's electronic permittivity was 5% below the measured one in MnO, and 7 to 25% below PBEsol+U's in four oxides.", "Only a few kinds of bond are examined in naming a mode's motion, so it may also stretch others.", "The lines are at their harmonic, transverse frequencies. Stability away from Γ wasn't calculated. Intensities are areas, averaged over directions and for a mole of the formula as it's written. A relative one has the largest as 100, and is null where symmetry forbids the line. Brackets give the direction of the field that is absorbed. Only the main shares of the kinetic energy are given.", "The remaining notes are on the crystal's structure and ground state.", "In our tests on oxides, the gap in r²SCAN with a U missed measured ones by 0.5 eV on average, and was about as often too wide as too narrow.", "r²SCAN+U can choose the wrong magnetic order, or give one to a crystal that really has none."], "values": {"infrared_active_lines": 6, "strongest_line_cm-1": 551, "its_intensity_km_per_mol": 914, "total_intensity_km_per_mol": 1691, "highest_polar_longitudinal_frequency_cm-1": 689, "lines": [{"frequency_cm-1": 197, "symmetry": "Bu (⊥ b)", "relative_intensity": 0, "raman_active": false, "kinetic_energy": "Na 75%, Ni 24%"}, {"frequency_cm-1": 197, "symmetry": "Au (∥ b)", "relative_intensity": 2, "raman_active": false, "kinetic_energy": "Na 79%, Ni 17%"}, {"frequency_cm-1": 301, "symmetry": "Bu (⊥ b)", "relative_intensity": 14, "raman_active": false, "kinetic_energy": "Na 79%"}, {"frequency_cm-1": 344, "symmetry": "Ag", "relative_intensity": null, "raman_active": true, "kinetic_energy": "O 100%", "motion": "stretches Ni–O"}, {"frequency_cm-1": 353, "symmetry": "Bu (⊥ b)", "relative_intensity": 48, "raman_active": false, "kinetic_energy": "O 69%, Ni 26%", "motion": "stretches Ni–O"}, {"frequency_cm-1": 423, "symmetry": "Bg", "relative_intensity": null, "raman_active": true, "kinetic_energy": "O 100%", "motion": "stretches Ni–O"}, {"frequency_cm-1": 551, "symmetry": "Au (∥ b)", "relative_intensity": 100, "raman_active": false, "kinetic_energy": "O 68%, Ni 31%", "motion": "stretches Ni–O"}, {"frequency_cm-1": 576, "symmetry": "Ag", "relative_intensity": null, "raman_active": true, "kinetic_energy": "O 100%"}, {"frequency_cm-1": 613, "symmetry": "Bu (⊥ b)", "relative_intensity": 21, "raman_active": false, "kinetic_energy": "O 66%, Ni 33%", "motion": "stretches Ni–O"}]}, "structure": {"cell": {"a": 5.338, "b": 2.831, "c": 5.572, "beta": 110.92}, "sites": [["Na", "2a", 0, 0, 0], ["Ni", "2d", 0, 0.5, 0.5], ["O", "4i", 0.2136, 0, 0.6975]], "relaxed_in": "r²SCAN+U (U = 2.4 eV on Ni)", "starting_structure": "a measured one from the Crystallography Open Database"}, "ground_state": {"method": "r²SCAN+U", "program": "dft", "energy_above_hull_meV_per_atom": 0, "magnetic_order": "antiferromagnetic"}, "notes_on_the_results": {"notes": ["By symmetry, the optical modes are 2Ag + Bg, seen in Raman spectra alone; and 2Au + 4Bu, seen in infrared spectra alone.", "The Born charges, as means over directions and each element's atoms, are 1.14 for Na, 2.30 for Ni and −1.72 for O. A line's dipole needn't follow from the mean Born charges, since their principal values run from 0.92 to 1.56 for Na, from 0.71 to 3.71 for Ni and from −2.33 to −1.13 for O."]}, "run_times": {"this_property": ["r²SCAN+U finite-difference Γ-point phonons with their ground state (8 atoms, 270 k-points, spin-polarised): 54 s on 16 vCPUs (AMD EPYC).", "r²SCAN+U single point with Berry-phase polarisation, 9 runs (8 atoms, 637 k-points, spin-polarised): 9 to 23 s each on 16 vCPUs (AMD EPYC), summing to 2.6 min.", "HSE06 single point (8 atoms, 96 k-points, spin-polarised): 78 s on 16 vCPUs (AMD EPYC).", "HSE06 DFPT permittivity and Born charges with their ground state (8 atoms, 96 k-points, further k-points of its own for the field's response, spin-polarised): 1.9 min on 16 vCPUs (AMD EPYC).", "Together these used 1.8 vCPU-hours."]}}